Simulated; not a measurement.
{"formula": "HfRuB4", "space_group": "Cmmm", "property": "plasma frequency and Fermi velocity", "method": {"name": "r²SCAN", "program": "The DFT code and BoltzTraP2 26.3.1", "known_error": "In our tests on 28 metals, its plasma frequencies missed the measured ones by 13% in the median and were mostly too high, most of all in the magnets Fe and FeSn, at 1.7 and 2.6 times the measured."}, "notes": ["BoltzTraP2 interpolated the bands from 300 irreducible k-points. The sums over the Fermi surface are at 300 K, without spin–orbit coupling. The plasma frequency is Drude's, unscreened. All electrons are taken to have one mean free path λ, which isn't calculated. Correlations that make electrons heavier are left out."], "structure": {"cell": {"a": 7.217, "b": 9.145, "c": 3.413}, "sites": [["Hf", "4i", 0, 0.2003, 0], ["Ru", "4g", 0.3091, 0, 0], ["B", "4h", 0.1174, 0, 0.5], ["B", "4j", 0, 0.4055, 0.5], ["B", "8q", 0.2218, 0.3388, 0.5]], "relaxed_in": "r²SCAN", "starting_structure": "a calculated one from the Alexandria database"}, "values": {"plasma_frequency_eV": 4.18, "rms_fermi_velocity_1e5_m_per_s": 5.13, "resistivity_times_mean_free_path_1e-16_ohm_m2": 15.8, "lowest_plasma_frequency_eV": 3.76, "highest_plasma_frequency_eV": 4.91, "resistivity_times_mean_free_path_along_best_axis_1e-16_ohm_m2": 11.9, "resistivity_times_mean_free_path_along_worst_axis_1e-16_ohm_m2": 19.6}, "ground_state": {"method": "r²SCAN", "program": "dft", "energy_above_hull_meV_per_atom": 79, "magnetic_order": "none"}, "notes_on_the_results": {"notes": ["The plasma frequency is 4.91 eV along a, 3.77 along c and 3.76 along b, with a root mean square of 4.18. On their own k-mesh, these sums have 0.24 states per eV and atom at the Fermi level.", "The resistivity times λ is 11.9 × 10⁻¹⁶ Ω m² along a, 18.2 along c and 19.6 along b, with a harmonic mean of 15.8."]}, "run_times": {"this_property": ["r²SCAN single point with band energies, 3 runs (12 atoms, 384 k-points): from 9 s (bands at 120 k-points) to 11 s (bands at 320 k-points) on 16 vCPUs (AMD EPYC), summing to 31 s.", "BoltzTraP2, band interpolation and Boltzmann transport, 2 runs (12 atoms, 4 bands): 6 s (120 irreducible k-points) and 8 s (300 irreducible k-points) on 4 vCPUs (Intel Xeon).", "Together these used 9.2 vCPU-minutes."]}}